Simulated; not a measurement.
{"formula": "TaSn2", "space_group": "Fddd", "property": "Bader charges", "method": {"name": "r²SCAN, with Bader's analysis of the density", "program": "our DFT code", "known_error": "In our tests on over 100 crystals, our DFT code's and VASP's mean charges of an element differed by 0.01 e in the median, and by about 0.3 e at most, in perchlorates, where our DFT code's match a calculation with all the electrons."}, "notes": ["A Bader charge is not an oxidation state: in a salt it's usually smaller, and in an alloy it also counts how the atoms share the space.", "Our own script averages the atoms' charges, and gives any maximum of the density on a bond between two like atoms of a non-metal or metalloid to those atoms.", "Electrons between the atoms, as in an electride, count as an atom's unless the density has a maximum there.", "The values leave out spin–orbit coupling.", "The remaining notes are on the crystal's structure and ground state.", "r²SCAN puts grey tin, the reference for Sn, about 0.1 eV per atom too far below white tin, the metal (against the real difference in Mehl et al., arXiv:2010.07168). So a metal's formation energy can be about 0.1 eV too high for each Sn atom, as our fit to measured intermetallics also finds, with a wide scatter. That changes its energy above the hull only where elemental Sn is a competing phase."], "values": {"mean_charges_e": {"Ta": 0.59, "Sn": -0.29}, "mean_basin_volumes_Å3": {"Ta": 17.4, "Sn": 24.8}}, "structure": {"origin_choice": 2, "cell": {"a": 5.68, "b": 9.809, "c": 19.26}, "sites": [["Ta", "16g", 0.125, 0.125, 0.2526], ["Sn", "16f", 0.125, 0.2928, 0.125], ["Sn", "16g", 0.125, 0.125, 0.5436]], "relaxed_in": "r²SCAN", "starting_structure": "a measured one from the Crystallography Open Database"}, "ground_state": {"method": "r²SCAN", "program": "our DFT code", "energy_above_hull_meV_per_atom": 47, "magnetic_order": "none"}, "run_times": {"this_property": ["Our DFT code, r²SCAN single point with Bader charges (12 atoms, 324 k-points): 68 s on 4 vCPUs (Intel Xeon)."]}}